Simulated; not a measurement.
{"formula": "KFeBr3", "space_group": "Pnma", "property": "refractive index and optical absorption", "method": {"name": "r²SCAN+U+rVV10 by independent particles, moved to HSE06's gap, without excitons, local fields, phonons or spin–orbit coupling", "program": "dft", "known_error": "We have no test on magnets, and in our tests on 54 other crystals with direct gaps over 1.2 eV, it missed the refractive index measured below the gap by 3% on average."}, "notes": ["In a magnet one shift for all transitions is crude, and those within an ion's own shell, which colour many such crystals, are missing.", "The onsets share the error of HSE06's gap. In our tests on 44 magnetic insulators of 3d metals, HSE06 missed the measured gap, mostly an edge of absorption, by 0.7 eV on average, and was usually too wide.", "Coordinates of k are in the reciprocal axes of the conventional cell.", "The remaining notes are on the crystal's structure and ground state.", "In our tests on five chlorides and bromides, the gap in r²SCAN with a U was up to 1.5 eV too narrow.", "r²SCAN+U+rVV10 can choose the wrong magnetic order, or give one to a crystal that really has none."], "values": {"refractive_index_at_long_wavelengths": 1.89, "electronic_permittivity": 3.58, "refractive_index_at_589_nm": 1.94, "refractive_index_at_589_nm_by_polarisation": {"along a": 1.93, "along b": 1.94, "along c": 1.95}, "birefringence_at_long_wavelengths": 0.02, "birefringence_at_589_nm": 0.023, "abbe_number": 25, "onset_of_direct_absorption_at_1_per_μm_eV": 3.88, "onset_above_band_gap_eV": 0.11, "onset_of_direct_absorption_at_10_per_μm_eV": 4.06, "direct_absorption_at_589_nm_per_μm": 0, "efficiency_of_an_ideal_solar_cell_0.5_μm_thick_by_direct_absorption_percent": 0.1}, "structure": {"cell": {"a": 9.162, "b": 4.026, "c": 14.761}, "sites": [["K", "4c", 0.0624, 0.25, 0.1727], ["Fe", "4c", 0.3367, 0.25, 0.9472], ["Br", "4c", 0.222, 0.25, 0.792], ["Br", "4c", 0.3277, 0.25, 0.5071], ["Br", "4c", 0.4765, 0.25, 0.102]], "relaxed_in": "r²SCAN+U+rVV10 (U = 2.5 eV on Fe)", "starting_structure": "a calculated one from the Materials Project"}, "ground_state": {"method": "r²SCAN+U+rVV10", "program": "dft", "energy_above_hull_meV_per_atom": 0, "magnetic_order": "antiferromagnetic"}, "notes_on_the_results": {"notes": ["Every transition is moved up by 0.55 eV, which makes the least direct gap 3.87 eV, as in HSE06. The band gap in HSE06 is 3.77 eV, and without phonons nothing is absorbed between the two.", "The transition across r²SCAN+U+rVV10's least direct gap, at a point near k = (0.5, 0.21, 0.41), is weak: its Kane energy 2|p|²/m is 0.07 eV, as a mean over polarisations (0.16 along a, 0.00 along b and 0.05 along c). The first transition at that point whose mean Kane energy is 1 eV or more lies 2.44 eV higher.", "The polarisations' onsets lie close together: their spread, from where one reaches 1 per μm to where all do, is 0.04 eV.", "Up to 11 eV, the mean ε₂, smoothed, has peaks of 0.70 at 4.1 eV, 1.6 at 5.2 eV and 5.9 at 8.8 eV."]}, "run_times": {"this_property": ["HSE06 single point with band energies (20 atoms, 12 k-points, bands at 6 k-points, spin-polarised): 2.1 min on 16 vCPUs (AMD EPYC).", "r²SCAN+U+rVV10 single point with independent-particle optics, 2 runs (20 atoms, 72 k-points, spin-polarised): 77 s (1 k-point for the optics, 62 empty bands) and 21 min (118 empty bands) on 16 vCPUs (AMD EPYC).", "Together these used 6.5 vCPU-hours."]}}